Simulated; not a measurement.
{"formula": "Be(NH3)2Cl2", "space_group": "P2_1/c", "property": "orbital make-up of the electronic states", "method": {"name": "r²SCAN+rVV10, with Löwdin's projections of the states", "program": "our DFT code", "known_error": "In our tests on 61 crystals, our DFT code and VASP agreed within 0.05 eV on a centre and 1 point on a share nine times in ten, but another choice of orbitals often changes a share by 10 to 60% of itself, and typically moves a centre by 0.1 eV, or by 0.3 for an early metal's d and 0.7 for a metal's p."}, "notes": ["Our DFT code projects the states on free atoms' orbitals, made orthogonal by Löwdin's method, and our own script averages over energy, so counts and shares are approximate.", "A shell's centre is the mean energy of the middle 80% of its filled states, over all its element's atoms, and its marks are the means around their 10% and 90% points. Its count includes its share of the bonds, so a formally empty shell has one too.", "What a shell has below the lowest energy that is counted, as in the 2s bands of N, O and F, is left out, so its count can be short.", "Energies are from the valence-band top, and states are counted down to −12 eV. A shell may have gaps between its marks, so its centre is a mean and needn't be a level. Weight in a distant band can pull a mark far out, and the centre too.", "The shares of the highest filled and the lowest empty state are means over any states that are degenerate with them. Those within 0.3 eV can differ, since a flatter band nearby can outweigh that state.", "The remaining notes are on the crystal's structure and ground state.", "In a crystal of molecules, the gap in r²SCAN+rVV10 was typically 35 to 45% narrower than by G₀W₀ in our tests."], "caution": "Some of these results are doubtful; see the notes after them.", "values": {"filled_shells": {"N 2p": {"electrons_per_atom": 4.3, "centre_eV": -4.9, "lower_mark_eV": -6.2, "upper_mark_eV": -1.9}, "H 1s": {"electrons_per_atom": 0.5, "centre_eV": -5.82, "lower_mark_eV": -6.2, "upper_mark_eV": -3.7}, "Cl 3p": {"electrons_per_atom": 5.5, "centre_eV": -0.84, "lower_mark_eV": -2.3, "upper_mark_eV": -0.1}}, "shares_within_0.3_eV_of_the_valence_band_top_percent": {"Cl 3p": 93, "N 2p": 6, "the rest": 1}, "shares_within_0.3_eV_of_the_conduction_band_bottom_percent": {"H 1s": 42, "N 2p": 2, "Cl 3p": 1, "the rest": 55}, "shares_of_the_highest_filled_state_percent": {"Cl 3p": 94, "N 2p": 5, "the rest": 1}, "shares_of_the_lowest_empty_state_percent": {"H 1s": 45, "N 2p": 1, "the rest": 53}}, "structure": {"cell": {"a": 6.541, "b": 11.492, "c": 8.365, "beta": 129.09}, "sites": [["Be", "4e", 0.2335, 0.1326, 0.4575], ["N", "4e", 0.0408, 0.0404, 0.2514], ["N", "4e", 0.4606, 0.2032, 0.453], ["H", "4e", 0.06, 0.5851, 0.3842], ["H", "4e", 0.0976, 0.5001, 0.2474], ["H", "4e", 0.1427, 0.5228, 0.7426], ["H", "4e", 0.3829, 0.7326, 0.9041], ["H", "4e", 0.3844, 0.2266, 0.8571], ["H", "4e", 0.4619, 0.651, 0.0959], ["Cl", "4e", 0.0071, 0.7494, 0.5555], ["Cl", "4e", 0.4347, 0.0379, 0.7249]], "relaxed_in": "r²SCAN+rVV10", "starting_structure": "a calculated one from the Open Quantum Materials Database"}, "ground_state": {"method": "r²SCAN+rVV10", "program": "our DFT code", "energy_above_hull_meV_per_atom": 0, "magnetic_order": "none"}, "notes_on_the_results": {"notes": ["The rest of the states lies in shells that aren't named, such as most elements' outer s, or in no orbital, as between the atoms. At the conduction-band bottom it is so large that the named shells are a poor description."]}, "run_times": {"this_property": ["Our DFT code, r²SCAN+rVV10 single point with density of states (44 atoms, 48 k-points, 405-point k-mesh for the density of states): 59 s on 16 vCPUs (Intel Xeon)."]}}